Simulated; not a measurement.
{"formula": "Co2FeF6", "space_group": "P4_2/mnm", "property": "relaxed structure and formation energy", "method": {"name": "r²SCAN+U (U = 2.3 eV on Co and 2.5 eV on Fe)", "program": "dft", "known_error": "On oxides and halides with a U in our tests, it missed measured formation enthalpies by 0.03 eV per atom and volumes by 1% on average. Its competing phases and elements may have used any of our builds. Put on one zero, their energies agreed within 0.13 meV per atom in nine of ten, but about one magnetic run in fifty ended in another state."}, "notes": ["A learned potential took the relaxation's first steps, and DFT finished it. No distortion of lower symmetry was looked for, except any that an order of spins or orbitals brings, so the crystal may be unstable against one.", "The hull is built from a list of measured and predicted phases of these elements, in the same method. Most of those were relaxed by a learned potential and then loosely by DFT, which in a few left the potential's cell as it was.", "The energies of the metals with a U, and of O₂, F₂ and Cl₂, each have a shift that is fitted to measured formation enthalpies.", "In our tests on fluorides of Cr and Co, the method favoured the metal's higher valence by about 0.2 eV per metal atom, which bears on the energy above the hull.", "A label such as F1 counts that element's sites, in the structure's order.", "The formation energy is relative to Co's fitted energy, Fe's fitted energy and F₂'s fitted energy.", "Our list of phases has no other structure of this formula, so none was compared.", "In our tests on five chlorides and bromides, the gap in r²SCAN with a U was up to 1.5 eV too narrow. We have tested no fluoride, whose gap may be several eV too narrow.", "r²SCAN+U can choose the wrong magnetic order, or give one to a crystal that really has none."], "caution": "Some of these results are doubtful; see the notes after them.", "values": {"formation_energy_eV_per_atom": -2.419, "energy_above_hull_meV_per_atom": 2, "band_gap_eV": 2.63, "gap_is_direct": true, "least_direct_gap_eV": 2.63, "density_g_per_cm3": 4.48, "volume_Å3_per_atom": 11.86, "magnetic_order": "antiferromagnetic", "kind_of_order_is_decided_in_this_method": true, "net_moment_μB_per_formula_unit": 0.0, "dimensions_of_bonding": 3, "is_polar": false, "nearest_neighbours_Å": {"Co–F": 2.01, "Fe–F": 2.02}, "neighbours": {"Co": "6 F (2 at 2.01, 2 at 2.06 and 2 at 2.07 Å) [CoF₆ octahedron, angles 78 to 102°]", "Fe": "6 F (2 at 2.02 and 4 at 2.10 Å) [FeF₆ octahedron, angles 77 to 103°]", "F1": "1 Fe at 2.02 Å and 2 Co at 2.07 Å", "F2": "2 Co at 2.01 and 2.06 Å and 1 Fe at 2.10 Å"}, "shortest_distances_of_other_pairs_Å": {"Co–Fe": 3.23, "Co–Co": 3.23}, "lowest_mixture_of_other_formulas": [{"formula": "CoF2", "space_group": "P4_2/mnm", "share_of_atoms": 0.667, "formation_energy_eV_per_atom": -2.363, "structure_is_from": "the Materials Project"}, {"formula": "FeF2", "space_group": "P4_2/mnm", "share_of_atoms": 0.333, "formation_energy_eV_per_atom": -2.537, "structure_is_from": "the Materials Project"}], "energy_above_that_mixture_meV_per_atom": 2}, "structure": {"cell": {"a": 4.693, "c": 9.689}, "sites": [["Co", "4e", 0, 0, 0.3332], ["Fe", "2a", 0, 0, 0], ["F", "4f", 0.3043, 0.3043, 0], ["F", "8j", 0.3024, 0.3024, 0.3305]], "relaxed_in": "r²SCAN+U (U = 2.3 eV on Co and 2.5 eV on Fe)", "before_relaxation": {"source": "a guess, made by putting other elements into another crystal's structure, and relaxing or resizing it with learned potentials", "space_group": "P4_2/mnm", "cell": {"a": 4.693, "c": 9.516}, "sites": [["Co", "4e", 0, 0, 0.3328], ["Fe", "2a", 0, 0, 0], ["F", "4f", 0.3025, 0.3025, 0], ["F", "8j", 0.3019, 0.3019, 0.333]]}}, "notes_on_the_results": {"notes": ["Through its 6 F, Co shares edges with 1 Co and 1 Fe, and corners with 4 Co (Co–F–Co 130°) and 4 Fe. Through its 6 F, Fe shares edges with 2 Co, and corners with 8 Co.", "The relaxed crystal is itself among the listed phases, one built by analogy with a form of Ag₂FeF₆.", "Occupations of the d shells' natural orbitals, out of 1 for each spin, with U = 2.3 eV on Co and 2.5 eV on Fe: Co, majority 1.00 × 5 and minority 1.00 × 2, 0.09, 0.08, 0.03; Fe, majority 1.00 × 4, 0.99 and minority 0.99, 0.09, 0.06, 0.03 × 2.", "The electrons with a U may settle in several states, and this is the lowest that a search found in this cell.", "The band gap is direct, at A. The valence bands are as high at M, to within 0.01 eV."]}, "run_times": {"relaxation_and_ground_state": ["The learned potential PET-OMat, first guess at the structure, which DFT may not use (18 atoms): 11 s on 4 vCPUs (AMD EPYC).", "r²SCAN+U single point, 25 runs: from 9 s (18 atoms, 75 k-points, light settings) to 36 s (36 atoms, 32 k-points, spin-polarised, light settings) on 4 vCPUs (AMD EPYC), summing to 8.8 min.", "r²SCAN+U single point, 5 runs (spin-polarised): from 13 s (18 atoms, 192 k-points) to 18 s (36 atoms, 32 k-points, light settings) on 16 vCPUs (AMD EPYC), summing to 77 s.", "r²SCAN+U search for the lowest filling of the orbitals, 2 runs (18 atoms, 18 k-points, spin-polarised, light settings): 14 s to 3.0 min each on 4 vCPUs (AMD EPYC).", "r²SCAN+U relaxation, 2 runs (18 atoms, spin-polarised): 14 s (75 k-points, 6 steps) and 23 s (192 k-points, 5 steps) on 16 vCPUs (AMD EPYC).", "r²SCAN+U single point with band energies, 2 runs (18 atoms, 192 k-points, spin-polarised): 14 s (bands at 16 k-points) and 26 s (bands at 87 k-points) on 16 vCPUs (AMD EPYC).", "Together these used 90 vCPU-minutes."]}}